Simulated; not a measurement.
{"formula": "CaIn2P2", "space_group": "P6_3/mmc", "property": "point defect", "of": {"defect": "Ca vacancy"}, "method": {"name": "r²SCAN supercell at one k-point, searched from several starting structures in PBEsol, corrected for its size, and set against HSE06's band edges", "program": "VASP 6.6.1, with our DFT code for the band edges and the permittivity, and pydefect 0.10.1 for the correction", "known_error": "This sort of defect wasn't checked systematically, but donors' levels deeper than 0.1 eV were 0.4 eV from measured ones on average, and anion vacancies' 0.6 eV; formation energies were 0.5 eV off for Schottky and Frenkel pairs, nearly all in halides, and a like calculation of neutral oxygen vacancies was 0.8 eV off."}, "notes": ["Charges from +2 to −2 were calculated, in a supercell of 70 atoms whose images lie 10.7 Å apart. There, at one mean-value k-point, away from Γ, VASP relaxed 15 defect structures with PBEsol, and then, with r²SCAN, the best at each charge that the defect held. A relaxation stops, often at its first step in the second functional, once it is predicted to gain under 4 meV more in the first or 8 meV in the second, and that gain is counted. One that runs out of steps may have up to 50 meV left. The size correction (after Kumagai and Oba) uses a static permittivity of 15.9 to 19.5 by axis.", "Two or more of the vacancy's holes can bond the anions around it in many ways, and the search began from few of those. In our tests on cations' vacancies a wider one lowered some states by over 1 eV, and changed the stable charges of 25 of 38, mostly by adding a positive one low in the gap. So at the charges that hold that many holes the energy may be too high, and a stable charge or a level may be missing or wrong. Whether a charge more positive than −1 is stable isn't known, since that turns on an energy that this method can't give."], "caution": "Some of these results are doubtful; see the notes after them.", "values": {"host_band_gap_eV": 1.12, "stable_charges": [-1, -2], "further_charges_may_be_stable": true, "transition_levels": [{"charges": "-1/-2", "above_valence_band_eV": null, "below_conduction_band_eV": null}], "formation_energy_with_fermi_level_at_valence_band_top_eV": {"-1": null, "-2": 1.47}, "formation_energy_with_fermi_level_in_mid_gap_eV": 0.36, "growth_for_these_energies": {"favours_the_defect": "most", "chemical_potentials_from_elements_at_0_K_eV": {"Ca": -2.38}, "in_equilibrium_with": ["solid InP from the Materials Project"]}, "opposite_growth": {"chemical_potentials_from_elements_at_0_K_eV": {"Ca": -1.63}, "in_equilibrium_with": ["solid CaIn₂ from the Materials Project", "solid Ca₃InP₃ from the Materials Project"], "adds_to_formation_energy_eV": 0.75}}, "structure": {"cell": {"a": 4.048, "c": 17.479}, "sites": [["Ca", "2a", 0, 0, 0], ["In", "4f", "1/3", "2/3", 0.1701], ["P", "4f", "1/3", "2/3", 0.6027]], "relaxed_in": "r²SCAN", "starting_structure": "a measured one from the Crystallography Open Database"}, "ground_state": {"method": "r²SCAN", "program": "our DFT code", "energy_above_hull_meV_per_atom": 0, "magnetic_order": "none"}, "notes_on_the_results": {"notes": ["Aligned by the mean electrostatic potential, HSE06's valence-band top lies 0.17 eV below r²SCAN's, and its conduction-band bottom 0.10 eV above r²SCAN's, whose gap is 0.84 eV with the supercell's settings. Unless it is said below, a deep level stays put while those edges move, so its depth changes by that edge's shift.", "The level (−1/−2) isn't settled: at a charge of −1, its hole might trap itself in so polar a crystal, and no distortion that would trap it was calculated. It isn't known whether the defect can turn positive.", "At a charge of −2, its 6 nearest P (at first 2.95 Å away) move by under 0.05 Å on average.", "These further numbers aren't settled. With a calculated band mass of 0.22 free-electron masses, a hydrogen-like model would bind the hole at a charge of −1 by roughly 0.042 eV.", "These numbers aren't settled, and are only for information. With the Fermi level at the valence-band top, the formation energy came out at 1.42 eV or less at a charge of 0 and 1.43 eV or less at −1. A bound isn't a run's energy, but that of the next charge with a weakly bound carrier added.", "With the Fermi level less than 0.38 eV below the conduction-band bottom its energy is below zero, so it would form until it had pushed the Fermi level back.", "The remaining notes are on the crystal's structure and ground state.", "At its size, the gap in r²SCAN is typically 20 to 40% too narrow, by our tests, and can be under half the real one."]}, "run_times": {"this_property": ["Our DFT code, r²SCAN single point (10 atoms, 72 k-points): 11 s on 4 vCPUs (Intel Xeon Platinum 8488C).", "Our DFT code, HSE06 single point with band energies (10 atoms, 98 k-points, bands at 3 k-points): 84 s on 16 vCPUs (AMD EPYC).", "Our DFT code, r²SCAN single point with band energies (10 atoms, 98 k-points, bands at 4 k-points): 9 s on 4 vCPUs (AMD EPYC).", "Our DFT code, r²SCAN DFPT Γ-point phonons, permittivity and Born charges with their ground state (10 atoms, 128 k-points, further k-points of its own for the field's response): 95 s on 16 vCPUs (Intel Xeon).", "pydefect, finite-size charge corrections, 13 runs: 2 to 4 s each on 4 vCPUs, summing to 33 s.", "Its runs, timed or not, include those on the perfect crystal, and any on an element, but not those behind its hull of competing phases."]}}